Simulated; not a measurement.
{"fragment": "MoBr4", "formula": "MoBr4", "face": "Mo(110)", "about": "Part of a network of reactions for the thermal atomic layer deposition of Mo on itself. The slab was cut from the crystal at rev-vdW-DF2's lattice (a = 3.149 Å), and is 6.7 Å thick, with its lowest 50% of atoms held. In rev-vdW-DF2's tests of this slab with Cl, CO and an adatom, a finer k-mesh than the energies' moved an energy of adsorption by up to 0.03 eV (1.5%), a wider cell (where the site was the same) by 0.02 eV (0.8%), and more held layers by 0.02 eV (0.9%), where the percentages are of those energies' mean size. ", "method": "Plane-wave PAW DFT. rev-vdW-DF2 made the structures and vibrations, from starts that learned potentials proposed, and r²SCAN+rVV10, optB88-vdW and RPBE are single points on those structures. optB88-vdW is close kin to rev-vdW-DF2, so their agreement shows little, and RPBE has no dispersion, so it binds large fragments too weakly. A star marks what is adsorbed. Each fragment is alone in its cell on a clean face, where a film that grows is crowded and rough. Energies are electronic, with no zero-point energy unless they say so. The slab is Mo64, with its lowest 32 atoms held, in a cell of 1.12 nm² by 22.5 Å, with a dipole correction. Its k-mesh is 2×2 shifted for structures and 3×3 for energies, which are extrapolated from a Gaussian smearing of 0.2 eV. Each energy had a search for lower electronic states. rev-vdW-DF2's also tested for a magnet, and the other methods have spin only where it found one. Free molecules and solids were relaxed in rev-vdW-DF2 too, in cells and meshes of their own, and each method has one cutoff for them and the slab. Atoms count as bonded within 1.22 times the sum of their covalent radii plus 0.1 Å, and hollows of different stacking aren't told apart. Wavenumbers are with the slab held still, so by the reduced mass the stretch of a bond to one of its atoms is too low, by up to about half where that atom is much the lighter.", "search": "The learned potential PET-MAD relaxed 112 starts, which were made by bringing the free molecule down onto the face, and as that could put its centre on the slab, 72 more that were docked. It then tried 96 changes to the lowest. Another learned potential relaxed 144 more starts. DFT relaxed 6 of the proposed structures. Its state came from none of those searches' starts, but from a second search or a saddle's descent.", "known_errors": ["Against 9 binding energies of H, O and small molecules on Ru, Rh and Ir, derived from measurements, the mean absolute error was 0.33 eV (29% of the mean size) in rev-vdW-DF2, 0.49 (43%) in r²SCAN+rVV10, 0.33 (29%) in optB88-vdW and 0.29 (25%) in RPBE. In rev-vdW-DF2, all of them were too strong. RPBE's error is mostly that of NH₃ and two alkanes, which it binds too weakly or not at all. In rev-vdW-DF2, 7 differences between them of over 0.2 eV (0.61 on average) were 25% off, and 100% had the right sign. So rev-vdW-DF2 missed our pass mark (0.2 eV and 25%, with differences under 50% off and 85% right in sign). Trends between faces are barely tested. No measured case had a halogen, a precursor or a large ligand, or was on Mo or a compound.", "In all 26 whole reactions that were checked against tabulated enthalpies (of metal halides, carbonyls and RuO₄), all four methods put the way from the gaseous precursor to the film too far uphill, by a mean 1.6 to 1.9 eV a molecule (47% to 57% of the mean size). Their spread doesn't show this error, and how it's shared among the steps is unknown.", "A random 75 early fragments were searched again, about three times as hard and from another seed. In rev-vdW-DF2 that found a state over 0.1 eV lower (3% of a mean formation energy) in 6 of them, by at most 0.8 eV. The larger ones among them had had about 50 to 65 starts on PET-MAD, where later ones have 112."], "first_starts_that_became_something_else_on_PET-MAD": {"MoBr2* + 2 Br*": 60, "MoBr* + 3 Br*": 35, "MoBr3* + Br*": 15}, "adsorption_energy_eV": {"reaction": "MoBr4(g) → MoBr4*", "unpaired_electrons_in_the_gas": 2, "rev-vdW-DF2": -6.38, "r²SCAN+rVV10": -6.63, "optB88-vdW": -6.23, "RPBE": -4.08, "range": "2.55 eV, 44% of their mean size (0.40 eV without RPBE)", "signs": "agree"}, "formation_energy_eV": {"reaction": "Mo(solid) + 4 HBr(g) → MoBr4* + 2 H2(g)", "rev-vdW-DF2": -7.2, "r²SCAN+rVV10": -7.85, "optB88-vdW": -7.4, "RPBE": -5.12, "range": "2.73 eV, 40% of their mean size (0.65 eV without RPBE)", "signs": "agree"}, "desorption": {"about": "Whole, by detailed balance with an ideal gas, assuming that every collision sticks with no barrier, on 15 sites a nm². It may react sooner. The adsorbate's atoms vibrate harmonically on a rigid slab, with imaginary modes and those under 50 cm⁻¹ raised to that, which understates the entropy of what is loosely bound.", "°C": [200, 300, 400], "rev-vdW-DF2_zero_point_change_on_adsorbing_eV": 0.01, "free_energy_of_adsorption_at_10_Pa_eV": {"rev-vdW-DF2": [-4.94, -4.66, -4.37], "r²SCAN+rVV10": [-5.19, -4.9, -4.62], "optB88-vdW": [-4.79, -4.5, -4.22], "RPBE": [-2.64, -2.35, -2.07]}, "log10_rate_constant_per_s": {"rev-vdW-DF2": [-49.0, -37.4, -29.2], "r²SCAN+rVV10": [-51.6, -39.5, -31.0], "optB88-vdW": [-47.4, -36.1, -28.1], "RPBE": [-24.5, -17.1, -12.0], "range": [27.1, 22.4, 19.0], "range_without_RPBE": [4.2, 3.4, 2.9]}}, "in_rev-vdW-DF2": {"bonded": "Mo to 3 Mo; Br to 3 Mo (×3); Br to 2 Mo", "bonds_to_the_slab_Å": {"Mo1–Mo(s)": [2.48, 2.54, 2.7], "Br2–Mo(s)": [2.71, 2.79, 3.08], "Br3–Mo(s)": [2.72, 2.73, 2.92], "Br4–Mo(s)": [2.73, 2.75], "Br5–Mo(s)": [2.72, 2.81, 3.11]}, "own_bonds_Å": {"Mo1–Br2": 2.73, "Mo1–Br3": 2.96, "Mo1–Br4": 2.82, "Mo1–Br5": 2.65}, "bader_charge_e": -1.58, "bader_charges_e": {"Mo1": 0.48, "Br2": -0.51, "Br3": -0.52, "Br4": -0.51, "Br5": -0.52}, "work_function_eV": {"clean": 4.84, "with_it": 4.32}, "d_band_centre_of_the_bonded_atoms_when_clean_eV": -0.21, "largest_move_of_a_slab_atom_Å": 0.12, "wavenumbers_cm-1": "28 41 63 71 73 84 94 106 116 123 128 135 154 178 205", "poses_and_their_eV_above_it_on_the_structures_mesh": [["Mo to 3 Mo; Br to 3 Mo (×3); Br to 2 Mo", 0.0], ["Mo to 4 Mo; Br to 3 Mo (×2); Br to 1 Mo (×2)", 0.21]], "structure_Å": "Mo1 0.00 0.00 1.97; Br2 0.83 -2.58 2.32; Br3 2.92 0.37 2.25; Br4 -2.65 -0.84 2.43; Br5 -0.83 2.48 2.37; Mo(s) 1.42 -0.67 -0.03; Mo(s) 0.51 1.87 0.08; Mo(s) -1.37 -0.72 0.03; Mo(s) 2.33 -3.29 0.06; Mo(s) -0.44 -3.28 0.03; Mo(s) 4.19 -0.71 0.08; Mo(s) 3.17 1.94 0.03; Mo(s) -4.11 -0.63 0.11; Mo(s) -0.46 4.48 0.02; Mo(s) -2.29 1.96 0.03"}, "doubts": ["Some of these results are doubtful; see the notes after them."], "notes_on_the_results": {"doubts": ["In DFT 4 of its 6 starts didn't stay whole, and the lowest of those became Mo* + 4 Br*, so this minimum may be a high and short-lived one, whose energy is no guide to how strongly the face binds it."]}, "run_times": ["a search for a fragment's poses with the learned potential PET-MAD (69 atoms): 486 s on 16 vCPUs (AMD EPYC).", "relaxations with a learned potential, and not DFT (69 atoms): 21 s on one shared H100.", "rev-vdW-DF2 relaxation of a slab, 7 runs (64 to 69 atoms): 29 to 264 s each on 16 vCPUs (AMD EPYC).", "rev-vdW-DF2 single point on a slab, with a search for lower electronic states, 3 runs (64 to 69 atoms): 19 to 381 s each on 16 vCPUs (AMD EPYC).", "r²SCAN+rVV10 single point on a slab, with a search for lower electronic states, 2 runs (64 to 69 atoms): 123 to 162 s each on 16 vCPUs (AMD EPYC).", "optB88-vdW single point on a slab, with a search for lower electronic states, 2 runs (64 to 69 atoms): 37 to 60 s each on 16 vCPUs (AMD EPYC).", "RPBE single point on a slab, with a search for lower electronic states, 2 runs (64 to 69 atoms): 32 to 53 s each on 16 vCPUs (AMD EPYC).", "rev-vdW-DF2 force constants of an adsorbate by finite differences in the DFT code (69 atoms): 484 s on 16 vCPUs (AMD EPYC)."]}